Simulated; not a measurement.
{"formula": "TiNiZn", "space_group": "P-62m", "property": "Bader charges", "method": {"name": "r²SCAN, with Bader's analysis of the density", "program": "our DFT code", "known_error": "In our tests on over 100 crystals, our DFT code's and VASP's mean charges of an element differed by 0.01 e in the median, and by about 0.3 e at most, in perchlorates, where our DFT code's match a calculation with all the electrons."}, "notes": ["Sites are numbered by element in the order of the structure's list, and are given only where an element's atoms differ by 0.05 e or more.", "A Bader charge is not an oxidation state: in a salt it's usually smaller, and in an alloy it also counts how the atoms share the space.", "Our own script averages the atoms' charges, and gives any maximum of the density on a bond between two like atoms of a non-metal or metalloid to those atoms.", "Electrons between the atoms, as in an electride, count as an atom's unless the density has a maximum there."], "caution": "The crystal's structure or ground state is in some doubt; see the notes after the results.", "values": {"mean_charges_e": {"Ti": 1.36, "Ni": -1.04, "Zn": -0.33}, "charges_of_unlike_sites_e": {"Ni1": -0.72, "Ni2": -1.2}, "mean_basin_volumes_Å3": {"Ti": 10.3, "Ni": 15.5, "Zn": 14.3}}, "structure": {"cell": {"a": 6.89, "c": 2.924}, "sites": [["Ti", "3f", 0.3881, 0, 0], ["Ni", "1a", 0, 0, 0], ["Ni", "2d", "1/3", "2/3", 0.5], ["Zn", "3g", 0.7188, 0, 0.5]], "relaxed_in": "r²SCAN", "starting_structure": "a calculated one from the Open Quantum Materials Database"}, "ground_state": {"method": "r²SCAN", "program": "our DFT code", "energy_above_hull_meV_per_atom": 44, "magnetic_order": "none"}, "notes_on_the_results": {"notes": ["The remaining notes are on the crystal's structure and ground state.", "The crystal lies 44 meV per atom above another structure of this formula, one from Alexandria in space group Cmcm."]}, "run_times": {"this_property": ["Our DFT code, r²SCAN single point with Bader charges (9 atoms, 833 k-points): 67 s on 4 vCPUs (Intel Xeon)."]}}